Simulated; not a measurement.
{"formula": "Na4Ga3Si3O12Cl", "space_group": "P-43n", "property": "orbital make-up of the electronic states", "method": {"name": "r²SCAN, with Löwdin's projections of the states", "program": "our DFT code", "known_error": "In our tests on 61 crystals, our DFT code and VASP agreed within 0.05 eV on a centre and 1 point on a share nine times in ten, but another choice of orbitals often changes a share by 10 to 60% of itself, and typically moves a centre by 0.1 eV, or by 0.3 for an early metal's d and 0.7 for a metal's p."}, "notes": ["Our DFT code projects the states on free atoms' orbitals, made orthogonal by Löwdin's method, and our own script averages over energy, so counts and shares are approximate.", "A shell's centre is the mean energy of the middle 80% of its filled states, over all its element's atoms, and its marks are the means around their 10% and 90% points. Its count includes its share of the bonds, so a formally empty shell has one too.", "What a shell has below the lowest energy that is counted, as in the 2s bands of N, O and F, is left out, so its count can be short.", "Energies are from the valence-band top, and states are counted down to −12 eV, or −17 for Ga 4s. A shell may have gaps between its marks, so its centre is a mean and needn't be a level. Weight in a distant band can pull a mark far out, and the centre too.", "The shares of the highest filled and the lowest empty state are means over any states that are degenerate with them. Those within 0.3 eV can differ, since a flatter band nearby can outweigh that state.", "The remaining notes are on the crystal's structure and ground state.", "The gap in r²SCAN is typically 20 to 30% too narrow, by our tests."], "caution": "Some of these results are doubtful; see the notes after them.", "values": {"filled_shells": {"Ga 4s": {"electrons_per_atom": 0.5, "centre_eV": -5.9, "lower_mark_eV": -6.9, "upper_mark_eV": -3.2}, "Ga 4p": {"electrons_per_atom": 0.8, "centre_eV": -3.29, "lower_mark_eV": -5.0, "upper_mark_eV": -1.2}, "Si 3p": {"electrons_per_atom": 0.9, "centre_eV": -3.37, "lower_mark_eV": -5.0, "upper_mark_eV": -1.5}, "O 2p": {"electrons_per_atom": 5.1, "centre_eV": -1.91, "lower_mark_eV": -5.0, "upper_mark_eV": -0.2}, "Cl 3p": {"electrons_per_atom": 5.8, "centre_eV": -0.55, "lower_mark_eV": -0.7, "upper_mark_eV": -0.4}}, "shares_within_0.3_eV_of_the_valence_band_top_percent": {"O 2p": 96, "Cl 3p": 1, "the rest": 2}, "shares_within_0.3_eV_of_the_conduction_band_bottom_percent": {"Ga 4s": 14, "O 2p": 4, "Ga 4p": 1, "the rest": 81}, "shares_of_the_highest_filled_state_percent": {"O 2p": 98, "the rest": 2}, "shares_of_the_lowest_empty_state_percent": {"Ga 4s": 13, "O 2p": 3, "the rest": 84}}, "structure": {"cell": {"a": 8.942}, "sites": [["Na", "8e", 0.1731, 0.1731, 0.1731], ["Ga", "6c", 0.25, 0.5, 0], ["Si", "6d", 0.25, 0, 0.5], ["O", "24i", 0.0738, 0.3663, 0.6507], ["Cl", "2a", 0, 0, 0]], "relaxed_in": "r²SCAN", "starting_structure": "a calculated one from the Materials Project"}, "ground_state": {"method": "r²SCAN", "program": "our DFT code", "energy_above_hull_meV_per_atom": 0, "magnetic_order": "none"}, "notes_on_the_results": {"notes": ["The rest of the states lies in shells that aren't named, such as most elements' outer s, or in no orbital, as between the atoms. At the conduction-band bottom it is so large that the named shells are a poor description. Most metals' empty p shells aren't projected on, so their neighbours' counts and shares take in part of that weight."]}, "run_times": {"this_property": ["Our DFT code, r²SCAN single point with density of states (46 atoms, 3×3×3 k-mesh, 7×7×7 k-mesh for the density of states): 74 s on 16 vCPUs (AMD EPYC)."]}}